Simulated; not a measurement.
{"formula": "TiCuSn", "space_group": "P6_3mc", "property": "phonon-limited electrical resistivity", "method": {"name": "An attempt at harmonic phonons and their coupling to each spin's electrons by linear response in PBEsol, without spin–orbit coupling", "program": "dft", "known_error": "It leaves out magnons and disorder of the spins, and in our tests it gave 0.24 to 0.79 times the measured resistivities of seven magnets that are ordered at 300 K, and Fe's current a polarisation of 21%, against 77% measured in a film (arXiv:2412.20531)."}, "notes": ["It's in PBEsol since we don't run r²SCAN's linear response on magnets."], "caution": "The crystal's structure or ground state is in some doubt; see the notes after the results.", "values": {"resistivity_300K_microohm_cm": null}, "structure": {"cell": {"a": 4.367, "c": 6.098}, "sites": [["Ti", "2a", 0, 0, 0], ["Cu", "2b", "1/3", "2/3", 0.2008], ["Sn", "2b", "1/3", "2/3", 0.7568]], "relaxed_in": "r²SCAN", "starting_structure": "a calculated one from the Materials Project"}, "ground_state": {"method": "r²SCAN", "program": "dft", "energy_above_hull_meV_per_atom": 8, "magnetic_order": "antiferromagnetic", "kind_of_order_is_decided_in_this_method": false}, "notes_on_the_results": {"notes": ["No value is given. PBEsol loses its moments, so the response would be of another state than the ground state's. Either state may be the real one.", "The remaining notes are on the crystal's structure and ground state.", "The magnetic order is undecided, since the lowest states are too close to rank with confidence. Only some starts reach its moments, and DFT often gives such a metal moments that the real one lacks, so this one's may not be real."]}, "run_times": {"this_property": ["PBEsol single point, 2 runs (12 atoms): 22 s (54 k-points, spin-polarised) and 47 s (450 k-points) on 4 vCPUs (Intel Xeon).", "PBEsol single point (12 atoms, 450 k-points, spin-polarised): 37 s on 16 vCPUs (Intel Xeon).", "PBEsol relaxation (12 atoms, 200 k-points, 6 steps): 20 s on 16 vCPUs (Intel Xeon).", "Together these used 20 vCPU-minutes."]}}